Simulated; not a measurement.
{"formula": "Mg6InSn", "space_group": "P4/mmm", "property": "Bader charges", "method": {"name": "r²SCAN, with Bader's analysis of the density", "program": "our DFT code", "known_error": "In our tests on over 100 crystals, our DFT code's and VASP's mean charges of an element differed by 0.01 e in the median, and by about 0.3 e at most, in perchlorates, where our DFT code's match a calculation with all the electrons."}, "notes": ["A Bader charge is not an oxidation state: in a salt it's usually smaller, and in an alloy it also counts how the atoms share the space.", "Our own script averages the atoms' charges, and gives any maximum of the density on a bond between two like atoms of a non-metal or metalloid to those atoms.", "Electrons between the atoms, as in an electride, count as an atom's unless the density has a maximum there.", "The values leave out spin–orbit coupling."], "structure": {"cell": {"a": 4.458, "c": 8.926}, "sites": [["Mg", "1a", 0, 0, 0], ["Mg", "1b", 0, 0, 0.5], ["Mg", "4i", 0, 0.5, 0.2486], ["In", "1c", 0.5, 0.5, 0], ["Sn", "1d", 0.5, 0.5, 0.5]], "relaxed_in": "r²SCAN", "starting_structure": "a calculated one from the Alexandria database"}, "values": {"mean_charges_e": {"Mg": 1.17, "In": -3.52, "Sn": -3.5}, "mean_basin_volumes_Å3": {"Mg": 10.6, "In": 56.7, "Sn": 57.3}}, "ground_state": {"method": "r²SCAN", "program": "our DFT code", "energy_above_hull_meV_per_atom": 30, "magnetic_order": "none"}, "run_times": {"this_property": ["Our DFT code, r²SCAN single point with Bader charges (8 atoms, 486 k-points): 22 s on 4 vCPUs (AMD EPYC)."]}}